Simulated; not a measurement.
{"formula": "LiCl2", "space_group": "P-1", "property": "orbital make-up of the electronic states", "method": {"name": "r²SCAN+rVV10, with Löwdin's projections of the states", "program": "our DFT code", "known_error": "In our tests on 61 crystals, our DFT code and VASP agreed within 0.05 eV on a centre and 1 point on a share nine times in ten, but another choice of orbitals often changes a share by 10 to 60% of itself, and typically moves a centre by 0.1 eV, or by 0.3 for an early metal's d and 0.7 for a metal's p."}, "notes": ["Our DFT code projects the states on free atoms' orbitals, made orthogonal by Löwdin's method, and our own script averages over energy, so counts and shares are approximate.", "A shell's centre is the mean energy of the middle 80% of its filled states, over all its element's atoms, and its marks are the means around their 10% and 90% points. Its count includes its share of the bonds, so a formally empty shell has one too.", "Energies are from the valence-band top, and states are counted down to −17 eV. A shell may have gaps between its marks, so its centre is a mean and needn't be a level. Weight in a distant band can pull a mark far out, and the centre too.", "The shares of the highest filled and the lowest empty state are means over any states that are degenerate with them. Those within 0.3 eV can differ, since a flatter band nearby can outweigh that state.", "The rest of the states lies in shells that aren't named, such as most elements' outer s, or in no orbital, as between the atoms. Most metals' empty p shells aren't projected on, so their neighbours' counts and shares take in part of that weight.", "The remaining notes are on the crystal's structure and ground state.", "The gap of a halide in r²SCAN+rVV10 is typically 25 to 35% too narrow, by our tests."], "caution": "The crystal's structure or ground state is in some doubt; see the notes after the results.", "values": {"filled_shells": {"Cl 3p": {"electrons_per_atom": 5.4, "centre_eV": -1.77, "lower_mark_eV": -4.4, "upper_mark_eV": -0.4}}, "shares_within_0.3_eV_of_the_valence_band_top_percent": {"Cl 3p": 99, "the rest": 1}, "shares_within_0.3_eV_of_the_conduction_band_bottom_percent": {"Cl 3p": 90, "the rest": 10}, "shares_of_the_highest_filled_state_percent": {"Cl 3p": 99, "the rest": 1}, "shares_of_the_lowest_empty_state_percent": {"Cl 3p": 90, "the rest": 10}}, "structure": {"cell": {"a": 3.802, "b": 3.828, "c": 9.167, "alpha": 97.07, "beta": 101.19, "gamma": 104.68}, "sites": [["Li", "2i", 0.1012, 0.2562, 0.3652], ["Cl", "2i", 0.095, 0.1125, 0.9149], ["Cl", "2i", 0.3031, 0.3586, 0.6465]], "relaxed_in": "r²SCAN+rVV10", "starting_structure": "a calculated one from the Alexandria database"}, "ground_state": {"method": "r²SCAN+rVV10", "program": "our DFT code", "energy_above_hull_meV_per_atom": 37, "magnetic_order": "none"}, "notes_on_the_results": {"notes": ["The remaining notes are on the crystal's structure and ground state.", "The crystal's relaxation moved far from the starting structure.", "The crystal's strongest bonds, judged by their lengths, formed layers before its relaxation, and now form a three-dimensional network."]}, "run_times": {"this_property": ["Our DFT code, r²SCAN+rVV10 single point with density of states (6 atoms, 147 k-points, 1,575-point k-mesh for the density of states): 22 s on 16 vCPUs (Intel Xeon)."]}}